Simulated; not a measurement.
{"formula": "MgInGaF6", "space_group": "P312", "property": "lattice thermal conductivity", "of": {"temperature_K": 300}, "method": {"name": "the phonons' Boltzmann equation with three-phonon, four-phonon and isotope scattering, and wave-like tunnelling between branches, on forces from r²SCAN", "program": "The DFT code, phono3py 4.13 and FourPhonon 1.3, with our own scripts for the force constants", "known_error": "In our test of r²SCAN near 300 K on 7 crystals with such strongly damped phonons, it was typically a factor of 1.4 from the measured value, and mostly too low."}, "notes": ["The crystal is taken as perfectly ordered, and any mixing of its elements on one kind of site, as in a solid solution, would usually lower the conductivity, and greatly if their masses differ widely.", "The conductivity is a mean over directions, for the perfect lattice as it is at 0 K, whether or not that survives to this temperature.", "The force constants were fitted to the forces in 158 randomly displaced supercells, with Born charges found by perturbation theory with r²SCAN.", "The strongest bonds set the cubic forces' share, which says little of a loosely held atom.", "The carriers' medians are weighted by the heat that each mode carries, and that of the free path needn't be the product of the other two. These medians follow whichever modes still carry the heat, so more scattering can raise them.", "The carriers' speed along a direction is only its part that way, and the figures that name no direction are of the mean.", "Branches are counted from the lowest at each wavevector.", "The phonons' mesh has 1,089 wavevectors, and a listed mode's share of the heat is that of all its equivalent wavevectors together. The modes nearest Γ also stand for the longer waves that the mesh misses, so their shares, and those of the lowest frequencies, depend on the mesh. The four-phonon rates are sampled at random, so the lifetime and share of a mode that is scattered mostly that way can be far off.", "Tunnelling between branches is in the conductivity, and is left out of the shares of the heat and of the medians.", "Wavevectors q are in the reciprocal axes of the conventional cell.", "The remaining notes are on the crystal's structure and ground state.", "The gap of a halide in r²SCAN is typically 25 to 35% too narrow, by our tests."], "caution": "Some of these results are doubtful; see the notes after them.", "values": {"conductivity_W_per_m_K": 1.0, "conductivity_by_axis_W_per_m_K": {"a": 1.4, "b": 1.4, "c": 0.42}, "isotopically_pure_conductivity_W_per_m_K": 1.0, "conductivity_in_100_nm_grains_W_per_m_K": 1.0, "conductivity_by_axis_within_one_100_nm_grain_W_per_m_K": {"a": 1.3, "b": 1.3, "c": 0.4}, "frequency_below_which_heat_is_carried_in_100_nm_grains_cm-1": {"50%": 109, "90%": 293}, "percent_of_heat_by_the_lowest_three_branches_in_100_nm_grains": 21, "lattice_thermal_diffusivity_mm2_per_s": 0.47, "isochoric_heat_capacity_MJ_per_m3_K": 2.23, "heat_carriers": {"median_free_path_nm": 1.9, "median_speed_km_per_s": 1.7, "median_lifetime_ps": 1.1, "percent_of_heat_capacity_that_carries_half_the_heat": 6.9}, "heat_carriers_along_the_best_direction": {"median_speed_km_per_s": 1.4, "median_lifetime_ps": 1.1, "percent_of_heat_capacity_that_carries_half_the_heat": 4.3}, "heat_carriers_along_the_worst_direction": {"median_speed_km_per_s": 1.1, "median_lifetime_ps": 1.7, "percent_of_heat_capacity_that_carries_half_the_heat": 0.99}, "frequency_below_which_heat_is_carried_cm-1": {"50%": 107, "90%": 291}, "percent_of_heat_by_frequency_cm-1": {"0 to 50": 22, "50 to 100": 24, "100 to 150": 22, "150 to 200": 6, "200 to 250": 10, "250 to 300": 8, "300 to 350": 1, "350 to 400": 2, "over 400": 5}, "percent_of_heat_by_branch": {"1": 8, "2": 9, "3": 6, "4": 7, "5": 9, "6": 15, "7 to 27": 46}, "modes_that_carry_the_most_heat": [{"branch": 1, "at": "q = (1/11, 0, 1/9)", "equivalent_wavevectors": 12, "frequency_cm-1": 18, "speed_km_per_s": 1.9, "lifetime_ps": 10, "percent_of_heat": 2.6}, {"branch": 3, "at": "q = (1/11, 0, 0)", "equivalent_wavevectors": 6, "frequency_cm-1": 31, "speed_km_per_s": 4.2, "lifetime_ps": 3.4, "percent_of_heat": 2.3}, {"branch": 2, "at": "q = (1/11, 0, 0)", "equivalent_wavevectors": 6, "frequency_cm-1": 16, "speed_km_per_s": 2.2, "lifetime_ps": 11, "percent_of_heat": 2.0}, {"branch": 2, "at": "q = (1/11, 0, 1/9)", "equivalent_wavevectors": 12, "frequency_cm-1": 18, "speed_km_per_s": 1.8, "lifetime_ps": 8.6, "percent_of_heat": 1.9}, {"branch": 6, "at": "q = (3/11, 0, 4/9)", "equivalent_wavevectors": 12, "frequency_cm-1": 100, "speed_km_per_s": 3.9, "lifetime_ps": 1.2, "percent_of_heat": 0.8}, {"branch": 2, "at": "q = (1/11, 1/11, 0)", "equivalent_wavevectors": 6, "frequency_cm-1": 26, "speed_km_per_s": 2.0, "lifetime_ps": 7.0, "percent_of_heat": 0.8}, {"branch": 6, "at": "q = (3/11, 0, 1/3)", "equivalent_wavevectors": 12, "frequency_cm-1": 101, "speed_km_per_s": 3.9, "lifetime_ps": 1.1, "percent_of_heat": 0.7}, {"branch": 1, "at": "q = (1/11, 0, 0)", "equivalent_wavevectors": 6, "frequency_cm-1": 10, "speed_km_per_s": 1.4, "lifetime_ps": 10, "percent_of_heat": 0.7}], "heat_capacity_weighted_anharmonic_linewidth_percent_of_frequency": 6.1, "that_linewidth_without_four_phonon_scattering_percent": 3.1, "cubic_forces_at_classical_thermal_displacements_percent_of_harmonic": 20, "four_phonon_percent_of_heat_carrying_phonons_scattering": 31, "tunnelling_percent_of_conductivity": 27}, "structure": {"cell": {"a": 5.213, "c": 5.99}, "sites": [["Mg", "1a", 0, 0, 0], ["In", "1d", "1/3", "2/3", 0.5], ["Ga", "1e", "2/3", "1/3", 0], ["F", "6l", 0.3464, 0.0515, 0.823]], "relaxed_in": "r²SCAN", "starting_structure": "a calculated one from the Alexandria database"}, "ground_state": {"method": "r²SCAN", "program": "dft", "energy_above_hull_meV_per_atom": 34, "magnetic_order": "none"}, "notes_on_the_results": {"notes": ["The conductivity would be 58% higher without four-phonon scattering, and unchanged in the relaxation-time approximation.", "Our own correction for the longest sound waves, which phono3py's mesh samples poorly, gives 3% of the conductivity.", "The grains' walls are taken to scatter every phonon. The conductivity in grains includes 0.28 W/(m K) of tunnelling, which was calculated again with the walls' scattering added to the modes' widths. The values by axis within one grain include tunnelling.", "Tunnelling isn't calculated again for the mean values without four-phonon scattering and with one isotope of each element, but is held at 0.28 W/(m K).", "By the fitted force constants, the lowest optical mode at Γ is 52 cm⁻¹, moving the atoms mostly along c, with 63% of its kinetic energy on In and 28% on F; and the lowest mode of the waves that double the cell, at M, is 33 cm⁻¹, with 86% of its kinetic energy on In and 11% on F. Under 40 cm⁻¹ the fit can be off by tens of cm⁻¹, and can hide a weak instability. A mode can be low because its atoms are heavy, so these shares needn't show which atom is held most loosely.", "At 300 K its phonons are strongly damped. Heat then also shifts their frequencies, which is left out, and can change the value by a third or more.", "A separate calculation of its harmonic spectrum, by frozen waves, found no imaginary mode at its own wavevectors."]}, "run_times": {"this_property": ["Drawing of randomly displaced supercells: 2 s on 4 vCPUs (AMD EPYC).", "r²SCAN single point, 160 runs: from 8 s (27 atoms, 6 k-points) to 28 s (36 atoms, 12 k-points) on 4 vCPUs (AMD EPYC), summing to 43 min.", "r²SCAN single point, 2 runs (45 atoms, 12 k-points): 13 to 14 s each on 16 vCPUs (AMD EPYC).", "r²SCAN DFPT permittivity and Born charges with their ground state (9 atoms, 81 k-points, further k-points of its own for the field's response): 25 s on 4 vCPUs (AMD EPYC).", "phono3py and FourPhonon, phonon Boltzmann transport with three-phonon scattering and randomly sampled four-phonon processes, after a fit of force constants to given forces (9 atoms, 1,089 three-phonon q-points): 5.4 min on 16 vCPUs (AMD EPYC).", "Together these used 4.5 vCPU-hours."]}}